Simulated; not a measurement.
{"formula": "C7H7N3OS", "space_group": "P-1", "property": "relaxed structure and formation energy", "method": {"name": "r²SCAN+rVV10", "program": "dft", "known_error": "On molecular and organic crystals with hydrogen in our tests, none with a Hubbard U, it put 14 formation energies 0.1 eV per atom below their measured enthalpies, and made volumes 5% too small, on average. Its competing phases and elements may have used any of our builds. Put on one zero, their energies agreed within 0.13 meV per atom in nine of ten, but about one magnetic run in fifty ended in another state."}, "notes": ["The hull is built from a list of measured and predicted phases of these elements, in the same method. Most of those were relaxed by a learned potential and then loosely by DFT, which in a few left the potential's cell as it was.", "The formation energy leaves out zero-point energy, which matters with so much hydrogen, and in our tests those of compounds rich in N–H bonds lay 0.06 to 0.19 eV per atom below their measured enthalpies.", "The cohesive energy is relative to free atoms, and not to free molecules.", "An organic compound can lie far above the hull and still keep, since its bonds change only over high barriers.", "The groups are judged by their atoms' distances, and leave out bonds to metals.", "A label such as C1 counts that element's sites, in the structure's order.", "The formation energy is relative to graphite, H₂ molecules, O₂ molecules, N₂ molecules and orthorhombic S₈.", "Our list of phases has no other structure of this formula, so none was compared.", "In a crystal of molecules, the gap in r²SCAN+rVV10 was typically 35 to 45% narrower than by G₀W₀ in our tests."], "structure": {"cell": {"a": 6.873, "b": 6.963, "c": 8.825, "alpha": 69.73, "beta": 74.73, "gamma": 86.01}, "sites": [["C", "2i", 0.0652, 0.3581, 0.2774], ["C", "2i", 0.0683, 0.765, 0.4169], ["C", "2i", 0.0865, 0.253, 0.441], ["C", "2i", 0.1576, 0.0627, 0.7101], ["C", "2i", 0.2333, 0.3764, 0.1267], ["C", "2i", 0.2558, 0.6669, 0.4378], ["C", "2i", 0.2553, 0.9453, 0.8444], ["H", "2i", 0.1445, 0.897, 0.965], ["H", "2i", 0.1827, 0.4474, 0.0132], ["H", "2i", 0.2911, 0.2251, 0.1294], ["H", "2i", 0.3279, 0.8103, 0.8205], ["H", "2i", 0.3562, 0.4692, 0.1255], ["H", "2i", 0.3827, 0.4918, 0.628], ["H", "2i", 0.372, 0.0408, 0.8491], ["O", "2i", 0.4068, 0.6617, 0.3249], ["N", "2i", 0.0269, 0.8729, 0.2677], ["N", "2i", 0.1064, 0.5559, 0.7412], ["N", "2i", 0.2549, 0.5707, 0.6033], ["S", "2i", 0.2943, 0.1323, 0.4992]], "relaxed_in": "r²SCAN+rVV10", "before_relaxation": {"source": "a measured one from the Crystallography Open Database", "space_group": "P-1", "cell": {"a": 6.926, "b": 7.054, "c": 8.808, "alpha": 71, "beta": 75.84, "gamma": 85.57}, "sites": [["C", "2i", 0.0596, 0.3495, 0.2798], ["C", "2i", 0.0662, 0.7612, 0.4181], ["C", "2i", 0.0839, 0.2502, 0.4438], ["C", "2i", 0.1611, 0.0736, 0.7098], ["C", "2i", 0.2245, 0.3608, 0.1315], ["C", "2i", 0.2541, 0.6644, 0.44], ["C", "2i", 0.2623, 0.9609, 0.8441], ["H", "2i", 0.1669, 0.934, 0.9512], ["H", "2i", 0.1756, 0.4244, 0.0312], ["H", "2i", 0.2713, 0.2252, 0.1345], ["H", "2i", 0.3131, 0.8337, 0.8277], ["H", "2i", 0.3346, 0.4401, 0.1314], ["H", "2i", 0.364, 0.51, 0.629], ["H", "2i", 0.3732, 0.041, 0.8415], ["O", "2i", 0.4008, 0.6556, 0.3288], ["N", "2i", 0.022, 0.8627, 0.2679], ["N", "2i", 0.1103, 0.5659, 0.7409], ["N", "2i", 0.257, 0.5754, 0.6032], ["S", "2i", 0.2921, 0.1326, 0.5027]]}}, "values": {"formation_energy_eV_per_atom": -0.117, "energy_above_hull_meV_per_atom": 211, "cohesive_energy_eV_per_atom": 4.89, "band_gap_eV": 2.95, "gap_is_direct": true, "least_direct_gap_eV": 2.95, "density_g_per_cm3": 1.58, "volume_Å3_per_atom": 10.05, "magnetic_order": "none", "covalent_groups_of_non_metals_per_formula_unit": {"C7H7N3OS": 1}, "dimensions_of_bonding": 0, "is_polar": false, "nearest_neighbours_Å": {"H–N": 1.03, "C–H": 1.09, "C–O": 1.24, "C–N": 1.3, "C–C": 1.39, "C–S": 1.71}, "neighbours": {"C1 and C2": "1 N at 1.31 to 1.36 Å and 2 C at 1.39 to 1.49 Å", "C3": "2 C at 1.39 and 1.42 Å (123° apart) and 1 S at 1.71 Å", "C4": "1 N at 1.30 Å, 1 C at 1.48 Å (N–C–C 126°) and 1 S at 1.76 Å", "C5 and C7": "3 H at 1.09 to 1.10 Å and 1 C at 1.48 to 1.49 Å", "C6": "1 O at 1.24 Å, 1 N at 1.38 Å and 1 C at 1.44 Å", "H1, H2, H3, H4, H5 and H7": "1 C at 1.09 to 1.10 Å", "H6": "1 N at 1.03 Å, facing 1 O at 1.79 Å (N–H···O 176°)", "O": "1 C at 1.24 Å", "N1": "2 C at 1.30 and 1.36 Å (111° apart)", "N2": "1 C at 1.31 Å and 1 N at 1.34 Å (C–N–N 118°)", "N3": "1 H at 1.03 Å, 1 N at 1.34 Å and 1 C at 1.38 Å (N–N–C 129°)", "S": "2 C at 1.71 and 1.76 Å (89° apart)"}, "lowest_mixture_of_other_formulas": [{"formula": "C", "share_of_atoms": 0.307}, {"formula": "NH4CH2O2N", "space_group": "Ibam", "share_of_atoms": 0.289, "formation_energy_eV_per_atom": -0.731, "structure_is_from": "the Materials Project"}, {"formula": "C3H6N6", "space_group": "P2_1/c", "share_of_atoms": 0.175, "formation_energy_eV_per_atom": -0.23}, {"formula": "(NH4)2S5", "space_group": "P2_1/c", "share_of_atoms": 0.132, "formation_energy_eV_per_atom": -0.3, "structure_is_from": "the Materials Project"}, {"formula": "(NH4)2S", "space_group": "Fm-3m", "share_of_atoms": 0.097, "formation_energy_eV_per_atom": -0.377, "structure_is_from": "OQMD"}], "energy_above_that_mixture_meV_per_atom": 211}, "measured": ["Measured at 100 K: a = 6.926 Å, b = 7.054 Å, c = 8.808 Å, α = 71.00°, β = 75.84° and γ = 85.57° (Al-Youbi et al., Acta Crystallographica E, 2011; COD 2231742). The relaxed volume is 3.1% smaller. In the measured cell, the relaxed fractional coordinates put every atom but H within 0.13 Å of its measured place, and every H within 0.29 Å. A measured place of H is often rough, above all where it was found with X-rays, which hardly see H and put it too near the atom that it is bonded to.", "Measured: volume 10.38 Å³/atom (100 K, diffraction)."], "notes_on_the_results": {"notes": ["DFT reaches this structure both by itself and after a learned potential has taken the relaxation's first steps. No distortion of lower symmetry was looked for, except any that an order of spins or orbitals brings, so the crystal may be unstable against one.", "The strongest bonds, judged by their lengths, form separate C₇H₇ON₃S groups, and the shortest contact between those is H–O at 1.79 Å. Between atoms other than H it is O–N at 2.82 Å.", "No moments survive from a start with parallel spins.", "The band gap is direct, at Γ. The conduction bands are as low at a point near k = (0.03, 0.21, −0.13), to within 0.01 eV. Here k is in the reciprocal axes of the conventional cell."]}, "run_times": {"relaxation_and_ground_state": ["The learned potential PET-MAD, first guess at the structure, which DFT may not use (38 atoms): 34 s on 4 vCPUs (AMD EPYC).", "r²SCAN+rVV10 single point, 2 runs (38 atoms, 36 k-points, spin-polarised): 10 to 11 s each on 16 vCPUs (AMD EPYC).", "r²SCAN+rVV10 relaxation, 6 runs (38 atoms): from 10 s (36 k-points, 2 steps) to 34 s (36 k-points, 17 steps) on 16 vCPUs (AMD EPYC), summing to 1.8 min.", "r²SCAN+rVV10 single point with band energies, 3 runs (38 atoms, 36 k-points): from 9 s (bands at 15 k-points) to 14 s (bands at 104 k-points) on 16 vCPUs (AMD EPYC), summing to 34 s.", "Together these used 46 vCPU-minutes."]}}